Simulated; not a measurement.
{"formula": "ScPuO5", "space_group": "C2/c", "property": "effective masses", "method": {"name": "r²SCAN without spin–orbit coupling or phonons, as the bare bands' conductivity masses, averaged over each edge's carriers at 300 K", "program": "The DFT code and BoltzTraP2 26.3.1", "known_error": "We have no test on magnets or on bands as narrow as its electrons', whose masses depend strongly on the functional, and whose real carriers often hop as small polarons."}, "notes": ["A carrier's mass is the harmonic mean over directions.", "The distance to the next band is the least at one k-point, among the states within 0.1 eV of the edge.", "The masses are averaged over magnetic domains.", "The moments are held in their order, which a real crystal may have lost at 300 K. Another order, even of nearly the same energy, can halve or double a heavy mass.", "In reality an actinide's 5f bands are much changed by spin–orbit coupling and by correlation, which are left out, so the figures for any edge that is made of them are only a rough guide.", "The remaining notes are on the crystal's structure and ground state.", "A partly filled 5f shell has several states in r²SCAN, and a calculation can end in one that is up to 0.1 eV per atom above the lowest, with another gap and another ranking of the magnetic orders.", "r²SCAN puts the filled 5f levels of plutonium too high and the empty ones too low, so the real gap may be much wider than r²SCAN's, as it was by 1.5 to 2 eV in our tests of three dioxides.", "With spin–orbit coupling a gap in r²SCAN is usually too narrow, so it needn't be nearer the real one than the gap without.", "r²SCAN can choose the wrong magnetic order, or give one to a crystal that really has none."], "caution": "Some of these results are doubtful; see the notes after them.", "structure": {"cell": {"a": 8.88, "b": 6.203, "c": 7.956, "beta": 117.2}, "sites": [["Sc", "4e", 0, 0.4671, 0.25], ["Pu", "4a", 0, 0, 0], ["O", "4e", 0, 0.1369, 0.25], ["O", "8f", 0.0145, 0.3042, 0.9489], ["O", "8f", 0.2357, 0.0212, 0.6266]], "relaxed_in": "r²SCAN", "starting_structure": "a calculated one from the Alexandria database"}, "values": {"electron_mass_mₑ": 3.7, "electron_masses_by_direction_mₑ": {"at 18° from c": 2.9, "along b": 3.3, "at 18° from the normal to the bc plane": 5.9}, "electron_density_of_states_mass_mₑ": 3.7, "effective_density_of_conduction_states_at_300_K_per_cm3": 1.7e+20, "distance_to_the_next_conduction_band_of_its_spin_eV": 0.03, "hole_mass_mₑ": 2.6, "hole_masses_by_direction_mₑ": {"normal to the bc plane": 1.0, "along b": 9.8, "along c": 13}, "hole_density_of_states_mass_mₑ": 7.1, "effective_density_of_valence_states_at_300_K_per_cm3": 4.8e+20, "distance_to_the_next_valence_band_of_its_spin_eV": 0.03}, "ground_state": {"method": "r²SCAN", "program": "dft", "energy_above_hull_meV_per_atom": 113, "magnetic_order": "antiferromagnetic"}, "notes_on_the_results": {"notes": ["The gap of these bands, 1.66 eV, is well under HSE06's, 2.89, so their edges may be other states than the real ones, or have other shapes.", "The magnetic cell is twice as large as the crystal's primitive cell. That folds the bands, so the next band can be the same one, brought from another wavevector.", "A check of the slopes at some points suggests that the interpolation makes the holes about 10% too heavy.", "The remaining notes are on the crystal's structure and ground state.", "The ground state's moments on plutonium are the spins alone, without the orbital moments that spin–orbit coupling brings. The real moments on plutonium, and their order, may be quite different, or they may vanish."]}, "run_times": {"this_property": ["r²SCAN single point with band energies, 8 runs (28 atoms, 126 k-points, spin-polarised): from 1.7 min (bands at 1 k-point) to 3.6 min (bands at 290 k-points) on 16 vCPUs, summing to 19 min.", "BoltzTraP2, band interpolation and Boltzmann transport (28 atoms, 32 bands, 593 irreducible k-points): 11 s on 4 vCPUs (AMD EPYC).", "Together these used 5.0 vCPU-hours."]}}